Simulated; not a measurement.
{"formula": "Sr2Pd4Sn3Ge", "space_group": "P-4m2", "property": "optical response and colour of a metal", "method": {"name": "r²SCAN", "program": "dft", "known_error": "In our tests on 21 metals, its reflectance near 633 nm missed the measured one by 4 percentage points in the median, but by 19 to 28 in copper, TiN and AuAl₂, and in an earlier test by 38 in VN."}, "notes": ["The spectrum is that of independent particles, without local fields or spin–orbit coupling. The free electrons' damping isn't calculated, but taken as 0.1 eV. The transitions between bands are smeared by 0.1 eV, and their lifetimes, which would smooth peaks and dips, are left out.", "A reflectance is a flat surface's at normal incidence, and the colour is that of its mirror reflection in daylight. They and ε are means over polarisations. The film is free-standing and has that mean ε, and the sunlight is AM1.5G. The sphere is far smaller than the wavelength, and a value for a range is a mean over photon energy.", "The lowest plasmon is taken as the first energy at which ε₁ rises through zero with an ε₂ under 2, or under 5 if that zero is sharp. The strongest peak of energy loss can lie far higher. Over 8 eV ε₁ often grazes zero, so the plasmon can be many eV wide, and another zero could have counted. Its energy hasn't been tested against measurement."], "values": {"unscreened_plasma_energy_of_free_electrons_eV": 4.95, "least_unscreened_plasma_energy_over_polarisations_eV": 3.22, "polarisation_of_plasmon_and_onset": "across c", "lowest_plasmon_eV": 12.03, "interband_onset_eV": null, "reflectance_percent": {"450 nm": 45, "550 nm": 67, "633 nm": 73, "650 nm": 74}, "permittivity_at_633_nm": {"ε1": -11, "ε2": 8.5}, "interband_ε2": {"0.5 eV": 46, "0.75 eV": 69, "1 eV": 41, "1.25 eV": 25, "1.5 eV": 16, "2 eV": 7.8, "3 eV": 4.6, "5 eV": 7.1}, "plasmonic_quality_−ε1/ε2_at_633_nm": 1.3, "colour_CIELAB": {"L*": 85, "a*": -2, "b*": 19, "C*": 19}, "sunlight_absorbed_by_an_opaque_piece_percent": 31, "daylight_through_a_10_nm_film_percent": 48, "width_of_hyperbolic_range_eV": 0.0, "absorption_of_a_small_sphere_in_water_um2_per_um3": {"400 to 700 nm": 39, "700 to 1350 nm": 3.7}, "mean_interband_ε2_from_800_to_2500_nm": 40}, "structure": {"cell": {"a": 4.601, "c": 10.642}, "sites": [["Sr", "2g", 0, 0.5, 0.2532], ["Pd", "1a", 0, 0, 0], ["Pd", "1b", 0.5, 0.5, 0], ["Pd", "2g", 0, 0.5, 0.6225], ["Sn", "1c", 0.5, 0.5, 0.5], ["Sn", "2g", 0, 0.5, 0.8748], ["Ge", "1d", 0, 0, 0.5]], "relaxed_in": "r²SCAN", "starting_structure": "a calculated one from the Alexandria database"}, "ground_state": {"method": "r²SCAN", "program": "dft", "energy_above_hull_meV_per_atom": 30, "magnetic_order": "none"}, "notes_on_the_results": {"notes": ["The free electrons' plasma energy is 4.95 eV (5.6 across c and 3.2 along c). The plasmon is given for light polarised across c, where the crystal conducts best. That polarisation's ε₁ first rises through zero at 3.40 eV, but with an ε₂ of 5.2 that is too damped to count as a plasmon. The lowest zero that is sharp, or has little loss, is the plasmon at 12.03 eV.", "Up to 8 eV, the mean ε₂ of the transitions between bands has local peaks of 72 at 0.7 eV and 7.5 at 4.7 eV. For light polarised across c, the ε₂ of the transitions between bands is already over 1 at 0.3 eV, the lowest energy that is looked at, so no onset is given. A clear window, in which it stays under 1 just above the plasmon, is looked for only where the plasmon lies under 5 eV.", "At 633 nm, depending on the polarisation, it reflects 74% across c and 70% along c, a contrast of 4 points.", "Between 0.5 and 5 eV, a small sphere of it in water absorbs with its most prominent peak at 2.72 eV, where its cross-section for each volume is 67 μm² per μm³ and ε is −3.3 + 3.7i for the polarisation that absorbs most. The sphere's plasmon needs ε₁ near −3.5 and a small ε₂.", "From 7.27 eV to 7.97 eV, ε₁ is negative for one polarisation and positive for another, and that is the widest of several such stretches. But to count as hyperbolic it has to be larger in size than ε₂ in both, and no such range is 0.05 eV wide. Within that stretch it comes nearest at 7.48 eV, where ε is −0.40 + 4.1i across c and 0.28 + 3.5i along c."]}, "run_times": {"this_property": ["r²SCAN single point with independent-particle optics (10 atoms, 256 k-points, 128-point k-mesh for the optics, 172 bands, k·p interpolation between the k-points): 2.6 min on 4 vCPUs (AMD EPYC)."]}}